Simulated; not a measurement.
{"formula": "Y2Ir9B6", "space_group": "P6/mmm", "property": "Bader charges", "method": {"name": "r²SCAN, with Bader's analysis of the density", "program": "our DFT code", "known_error": "In our tests on over 100 crystals, our DFT code's and VASP's mean charges of an element differed by 0.01 e in the median, and by about 0.3 e at most, in perchlorates, where our DFT code's match a calculation with all the electrons."}, "notes": ["Sites are numbered by element in the order of the structure's list, and are given only where an element's atoms differ by 0.05 e or more.", "A Bader charge is not an oxidation state: in a salt it's usually smaller, and in an alloy it also counts how the atoms share the space.", "Our own script averages the atoms' charges, and gives any maximum of the density on a bond between two like atoms of a non-metal or metalloid to those atoms.", "Electrons between the atoms, as in an electride, count as an atom's unless the density has a maximum there.", "The values leave out spin–orbit coupling."], "values": {"mean_charges_e": {"Y": 1.9, "Ir": -0.5, "B": 0.11}, "charges_of_unlike_sites_e": {"Ir1": -0.57, "Ir2": -0.46}, "mean_basin_volumes_Å3": {"Y": 14.6, "Ir": 18.5, "B": 6.5}}, "structure": {"cell": {"a": 5.61, "c": 8.595}, "sites": [["Y", "2e", 0, 0, 0.2019], ["Ir", "3f", 0.5, 0, 0], ["Ir", "6i", 0.5, 0, 0.3361], ["B", "2d", "1/3", "2/3", 0.5], ["B", "4h", "1/3", "2/3", 0.1676]], "relaxed_in": "r²SCAN", "starting_structure": "a calculated one from the Open Quantum Materials Database"}, "ground_state": {"method": "r²SCAN", "program": "our DFT code", "energy_above_hull_meV_per_atom": 0, "magnetic_order": "none"}, "run_times": {"this_property": ["Our DFT code, r²SCAN single point with Bader charges (17 atoms, 486 k-points): 69 s on 4 vCPUs (AMD EPYC)."]}}